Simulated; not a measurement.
{"formula": "CuMgP4O12", "space_group": "C2/c", "property": "magnetic ground state among collinear orders", "method": {"name": "r²SCAN", "program": "dft", "known_error": "On insulators without a U in our tests, it told rightly whether a magnet has a net moment or is an antiferromagnet in 124 of 135, missed measured ordered moments by 0.4 μB on average, and gave an order to 9 of 22 that really have none. Its competing phases and elements may have used one too. Put on one zero, their energies agreed within 0.13 meV per atom in nine of ten, but about one magnetic run in fifty ended in another state."}, "notes": ["The moments are spins alone, and a site's is that within a sphere whose radius is about 0.4 of its atom's shortest bond.", "A label such as O2 counts that element's sites, in the structure's order."], "caution": "Some of these results are doubtful; see the notes after them.", "structure": {"cell": {"a": 11.575, "b": 8.355, "c": 9.914, "beta": 119.07}, "sites": [["Cu", "4c", 0.25, 0.25, 0], ["Mg", "4e", 0, 0.5464, 0.25], ["P", "8f", 0.0103, 0.238, 0.4787], ["P", "8f", 0.1959, 0.0107, 0.7078], ["O", "8f", 0.037, 0.3767, 0.4076], ["O", "8f", 0.054, 0.2648, 0.9216], ["O", "8f", 0.0734, 0.1086, 0.1515], ["O", "8f", 0.1461, 0.1457, 0.5774], ["O", "8f", 0.1935, 0.4264, 0.7993], ["O", "8f", 0.2193, 0.0772, 0.8572]], "relaxed_in": "r²SCAN", "starting_structure": "a calculated one from the Materials Project"}, "values": {"magnetic_order": "ferromagnetic", "kind_of_order_is_decided_in_this_method": false, "net_moment_μB_per_formula_unit": 1.0, "magnetisation_T": 0.056, "site_moments_μB": {"Cu": 0.76, "O2": 0.04, "O6": 0.04}, "list_of_orders": [{"order": "parallel spins", "energy_meV_per_magnetic_atom": 0}, {"order": "spins opposed in all of the Cu–Cu pairs at 5.49 Å, none at 6.48 Å and all at 7.14 Å", "energy_meV_per_magnetic_atom": 0.0}, {"order": "spins opposed in half of the Cu–Cu pairs at 5.49 Å, half at 6.48 Å and all at 7.14 Å", "energy_meV_per_magnetic_atom": 0.7}, {"order": "spins opposed in half of the Cu–Cu pairs at 5.49 Å, half at 6.48 Å and none at 7.14 Å", "energy_meV_per_magnetic_atom": 0.7}]}, "ground_state": {"method": "r²SCAN", "program": "dft", "energy_above_hull_meV_per_atom": 4}, "notes_on_the_results": {"notes": ["By their coarse meshes of k-points, the list's energies can be several meV off.", "The magnetic order is undecided, since the lowest states are too close to rank with confidence. One of them has opposed spins and no net moment, and the values are for another.", "This is the lowest state found from seven collinear starts. The list's distances and energies, per Cu, are from rougher runs with fewer k-points, on the structure relaxed from parallel spins. With the full k-points, and relaxed only where that promised a gain, the best other state lies within 0.1 meV per Cu of it. In the rougher runs, an opposed order at +1.4 meV per Cu has a gap in r²SCAN that is 0.08 eV wider than parallel spins'. The list leaves out further states, from +1.4 up.", "Without a U, the gap in r²SCAN of a compound with moments on an open d shell can be several times too narrow."]}}